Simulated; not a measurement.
{"fragment": "Ta(CH3)3Cl2", "formula": "TaC3H9Cl2", "covered_by": "Cl*, 10 in the cell, or 7.2 a nm²", "face": "Al₃Ta(110)", "about": "Part of a network of reactions for the thermal atomic layer deposition of Al3Ta on itself. The slab was cut from the crystal at rev-vdW-DF2's lattice (a = 3.846, c = 8.550 Å), and is 8.1 Å thick, with its lowest 57% of atoms held and Al outermost. In rev-vdW-DF2 it had the lowest surface energy of 23 endings of 9 low-index faces that aren't polar, each in its smallest cell, at chemical potentials midway between those of the film's equilibria with its two neighbouring solids. In rev-vdW-DF2's tests of this slab with Cl, CO and an adatom, a finer k-mesh than the energies' moved an energy of adsorption by up to 0.01 eV (0.7%), a wider cell (where the site was the same) by 0.01 eV (0.6%), and more held layers by 0.04 eV (2.3%), where the percentages are of those energies' mean size.", "method": "Plane-wave PAW DFT in our DFT code. rev-vdW-DF2 made the structures and vibrations, from starts that learned potentials proposed, and r²SCAN+rVV10, optB88-vdW and RPBE are single points on those structures. optB88-vdW is close kin to rev-vdW-DF2, so their agreement shows little. RPBE has no dispersion, so it binds large fragments too weakly, to the slab and to each other. A star marks what is adsorbed. Energies are electronic, with no zero-point energy unless they say so. PET-MAD ran with D3 dispersion. The slab is Al66Ta18, with its lowest 48 atoms held, in a cell of 1.40 nm² by 30 Å, with a dipole correction. Its k-mesh is 2×2 shifted for structures and 3×3 for energies, which are extrapolated from a Gaussian smearing of 0.2 eV. Each energy had a search for lower electronic states. rev-vdW-DF2's also tested for a magnet, and the other methods have spin only where it found one. In a bond or a structure the slab's atoms are marked (s) and the layer's (l), and z is from the slab's highest atom under the layer alone. Atoms count as bonded within 1.22 times the sum of their covalent radii plus 0.1 Å, and hollows of different stacking aren't told apart. Wavenumbers are with the slab held still, so by the reduced mass the stretch of a bond to one of its atoms is too low, by up to about half where that atom is much the lighter. The layer is held still too, so the stretch of a heavy atom's bond to one of its light atoms can be several times too low. The layer's copies are spectators, and whatever the equation names is added to them. Every structure has that same count, which stay whole on the slab but are arranged anew, and its energy is taken against the layer alone, as its own search arranged it, which needn't be the lowest way. What is added can squeeze the spectators into the rest of a small cell, which can cost more than on a wide face at this coverage. Only a metal atom that is added, bare or in a complex, may bond to spectators, and not if one of its ligands is their like. Any other bond to one counts as another species, and so as another step. Whether such a layer would form, or last at a process's temperature, isn't tested here.", "the_layer_alone_in_rev-vdW-DF2": {"copies_by_their_bonds": {"Cl to 2 Al": 8, "Cl to 1 Al": 1, "Cl to 2 Al and 1 Ta": 1}, "it_rebuilds_the_face": "It moves atoms of the slab by up to about 1.4 Å."}, "known_errors": ["Against 9 binding energies of H, O and small molecules on Ru, Rh and Ir, derived from measurements, the mean absolute error was 0.33 eV (29% of the mean size) in rev-vdW-DF2, 0.49 (43%) in r²SCAN+rVV10, 0.33 (29%) in optB88-vdW and 0.29 (25%) in RPBE. In rev-vdW-DF2, all of them were too strong. RPBE's error is mostly that of NH₃ and two alkanes, which it binds too weakly or not at all. In rev-vdW-DF2, 7 differences between them of over 0.2 eV (0.61 on average) were 25% off, and 100% had the right sign. So rev-vdW-DF2 missed our pass mark (0.2 eV and 25%, with differences under 50% off and 85% right in sign). Trends between faces are barely tested. No measured case had a halogen, a precursor or a large ligand, or was on Mo or a compound.", "In all 26 whole reactions that were checked against tabulated enthalpies (of metal halides, carbonyls and RuO₄), all four methods put the way from the gaseous precursor to the film too far uphill, by a mean 1.6 to 1.9 eV a molecule (47% to 57% of the mean size). Their spread doesn't show this error, and how it's shared among the steps is unknown.", "That check is of clean faces. Among spectators only two values were checked, water's binding among O on Ru and CO's barrier to burning among O on Rh (with 0.44 of a layer, against the measured 0.5), and the mean absolute error was 0.18 eV (20% of the mean size) in rev-vdW-DF2, 0.33 (37%) in r²SCAN+rVV10, 0.18 (21%) in optB88-vdW and 0.27 (30%) in RPBE. These are too few for a pass.", "A lower arrangement may exist. A fragment that is no step's reactant has seldom had such a start.", "Of 161 random states and tops on covered faces, a search twice as long from another seed found one lower by over 0.1 eV for 29 (18%), by 1.12 eV at most, and only a higher one for 25. It found one for 1 of the 2 that had none.", "In 14 random cases with no spin in the narrower cells, VASP's r²SCAN+rVV10 gave the saddles' heights over their two ends within 0.008 eV of this program's on average (1.0% of their mean size), and 0.04 eV at worst."], "search": "The learned potential PET-MAD relaxed 112 starts, and then 96 changes to the lowest. The starts brought the free molecule down onto the layer or into a hole in it, or took its poses from the clean face, so a lower form may lie behind a barrier. Some were set aside, as one of the slab's atoms left its site (9 starts); it bonded to a spectator (6 starts). Another learned potential relaxed the lowest again. DFT relaxed 5 of the proposed structures. The given state is from one that was taken from the path of a step.", "reaction": "Ta(CH3)3Cl2(g) → Ta(CH3)3Cl2*", "its_energy_eV": {"covered": {"rev-vdW-DF2": -0.78, "r²SCAN+rVV10": -0.83, "optB88-vdW": -0.96, "RPBE": 0.23, "range": "1.19 eV, 170% of their mean size (0.18 eV without RPBE)", "signs": "differ, but only by RPBE's"}, "clean": {"rev-vdW-DF2": -0.57, "r²SCAN+rVV10": -0.56, "optB88-vdW": -0.66, "RPBE": 0.19}}, "rise_from_the_clean_face_eV": {"rev-vdW-DF2": -0.22, "r²SCAN+rVV10": -0.27, "optB88-vdW": -0.3, "RPBE": 0.04, "range": "0.34 eV, 164% of their mean size (0.08 eV without RPBE)", "signs": "differ, but only by RPBE's"}, "in_rev-vdW-DF2": {"bonded": "Cl to 1 Al", "bonded_on_the_clean_face": "Cl to 1 Al", "bonds_to_the_slab_Å": {"Cl14–Al(s)": [2.54]}, "own_bonds_Å": {"Ta1–C2": 2.13, "Ta1–C6": 2.12, "Ta1–C10": 2.14, "Ta1–Cl14": 2.44, "Ta1–Cl15": 2.29}, "bader_charge_e": -0.06, "bader_charges_e": {"Ta1": 2.25, "C2": -0.46, "C6": -0.46, "C10": -0.46, "Cl14": -0.69, "Cl15": -0.52}, "work_function_eV": {"the_layer_alone": 5.3, "with_it": 4.7}, "wavenumbers_cm-1": "17 29 38 42 56 67 92 105 127 142 166 169 183 206 223 231 268 367 469 511 516 537 601 614 627 646 653 1163 1165 1174 1351 1357 1360 1365 1369 1373 2905 2911 2913 2984 2986 2988 2992 3020 3022", "to_the_nearest_spectators_Å": ["C6–Cl(l) 3.39", "C6–Cl(l) 3.51", "Cl14–Cl(l) 3.71"], "structure_Å": "Ta1 0.00 0.00 3.84; C2 2.12 0.02 4.09; H3 2.55 -0.64 3.32; H4 2.42 -0.34 5.08; H5 2.53 1.03 3.93; C6 -0.87 -1.67 2.86; H7 -0.83 -1.61 1.76; H8 -1.93 -1.73 3.16; H9 -0.37 -2.59 3.19; C10 -1.17 1.77 4.15; H11 -0.58 2.67 3.93; H12 -2.02 1.75 3.45; H13 -1.55 1.84 5.18; Cl14 0.44 1.01 1.66; Cl15 -0.45 -0.86 5.91; Al(s) 0.42 0.47 -0.82; Cl(l) -3.05 -3.79 1.36; Cl(l) 1.72 -3.26 1.11; Cl(l) -0.32 4.63 1.35"}, "notes_on_the_results": {"doubts": ["Ta(CH3)3Cl2*, with the layer, moves an atom of the slab by about 1.78 Å, so it doesn't simply lie on the face as that was cut."]}, "run_times": ["a search for a fragment's layers with the learned potential PET-MAD (108 atoms): 2,797 s on 16 vCPUs (AMD EPYC).", "anneals by molecular dynamics, and relaxations with a learned potential, and not DFT (94 atoms): 126 s on one shared H100.", "relaxations with a learned potential, and not DFT, 2 runs (94 to 109 atoms): 1 s each on one shared H100.", "rev-vdW-DF2 relaxation of a slab in our DFT code, 10 runs (94 to 109 atoms): 97 to 815 s each on 16 vCPUs (AMD EPYC, Intel Xeon).", "rev-vdW-DF2 single point on a slab in our DFT code, with a search for lower electronic states, 6 runs (94 to 109 atoms): 40 to 541 s each on 16 vCPUs (AMD EPYC, Intel Xeon).", "a search for a fragment's poses with the learned potential PET-MAD (99 atoms): 643 s on 16 vCPUs (AMD EPYC).", "a search for a fragment's poses among spectators with the learned potential PET-MAD (109 atoms): 783 s on 16 vCPUs (AMD EPYC).", "r²SCAN+rVV10 single point on a slab in our DFT code, with a search for lower electronic states, 3 runs (94 to 109 atoms): 169 to 293 s each on 16 vCPUs (AMD EPYC, Intel Xeon).", "optB88-vdW single point on a slab in our DFT code, with a search for lower electronic states, 3 runs (94 to 109 atoms): 52 to 123 s each on 16 vCPUs (AMD EPYC, Intel Xeon).", "RPBE single point on a slab in our DFT code, with a search for lower electronic states, 3 runs (94 to 109 atoms): 61 to 184 s each on 16 vCPUs (Intel Xeon).", "rev-vdW-DF2 force constants of an adsorbate by finite differences in our DFT code, 3 runs (109 atoms): 545 to 2,771 s each on 16 vCPUs (AMD EPYC, Intel Xeon)."]}